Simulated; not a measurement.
{"material": "Ag(111) on B-ended Ta₂B(001) (CuAl₂ structure)", "family": "metal films on borides", "design": {"metal": "Ag(111)", "substrate": "Ta2B(001):B"}, "interface": "Ag(111) on B-ended Ta₂B(001) (CuAl₂ structure)", "metal_structure": "fcc", "model": "A clean film on a clean face, at 0 K. It is strained to a common cell with at least six of its atoms to a layer, and never to a smaller one or a multiple of that, even where the two lattices match, so it usually meets the face at many different sites. The work of adhesion is the work to part them, or twice the metal's surface energy if that is less. The contact angle follows from it by the Young–Dupré equation.", "method": "r²SCAN+rVV10 with PAW at 450 eV, in the DFT code. The learned potential PET-MAD searched for the face's reconstruction and the film's placing, and DFT relaxed the lowest that it found, with the ceramic's lower half held and the film's outer layers rigid. There is no dipole correction. Each material's crystal and surface energy, and an insulator's band edges, were calculated once beforehand, and aren't among this design's timed runs.", "check_against_measurements": {"summary": "The work of adhesion was compared with published wetting, mostly read at second hand (Samsonov 1973, Passerone 2006 and 2007, and others). Nearly all is of liquid drops, whose works were divided by 0.78, the median ratio of the liquids' measured tensions to the calculated surface energies. On 18 pairs, changes were 1.21 J/m² off, against 1.36 for predicting none. All 18 were calculated to wet fully, though 13 were measured at over 90°, perhaps on oxidised faces. Each value is then twice the metal's surface energy, whatever the substrate. With one disputed pair, Cu on TiB₂, the method is no better than predicting no change. The height is unchecked. Those pairs are all on TiB₂, ZrB₂ and HfB₂, so the other borides are unchecked, as are films of Sb, Bi and compounds.", "properties": {"work of adhesion": {"bar": "missed, with an error in a change of 1.21 J/m² where at most 0.45 was allowed, and 55% of signs right where 80% were needed", "least_change_taken_as_resolved": "1.3 J/m²"}}}, "warnings": ["This face's ending names its highest atoms, or an ionic crystal's highest cation, which needn't make up its whole outer plane."], "work_of_adhesion_J_per_m2": 2.48, "work_to_part_J_per_m2": 2.67, "work_to_part_before_sides_relax_J_per_m2": 2.75, "work_to_part_by_PET_MAD_J_per_m2": 2.15, "given_back_as_sides_relax_J_per_m2": {"film": 0.04, "ceramic": 0.04}, "contact_angle_degrees": 0, "metal_surface_energy_J_per_m2": 1.24, "ceramic_surface_energy_mean_of_both_faces_J_per_m2": 3.34, "first_layer_above_highest_ceramic_atom_angstrom": 1.85, "first_layer_to_nearest_ceramic_atom": {"Ag–Ta": {"least_angstrom": 2.86, "mean_angstrom": 2.95, "film_atoms": 14, "film_atoms_near_the_least": 13, "near_means_within_angstrom": 0.35}, "Ag–B": {"least_angstrom": 2.16, "mean_angstrom": 2.51, "film_atoms": 14, "film_atoms_near_the_least": 9, "near_means_within_angstrom": 0.35}}, "in_the_top_angstrom_of_a_cell_of_the_bare_face": "2 B and 4 Ta", "area_angstrom2": 100.1, "film_principal_strains": [0.0394, -0.0439], "angle_as_laid_between_film_shortest_in_plane_bond_and_face_shortest_repeat_degrees": 0.0, "k_mesh": [5, 2, 1], "crystals": ["Ta₂B is indexed in I4/mcm, with a = 5.775 Å, c = 4.853 Å, as DFT relaxed it. It started from the Crystallography Open Database's entry 1511330, which PET-MAD relaxed first."], "structure_relaxed_by_PET_MAD": {"cell_angstrom": [[5.775, 0.0, 0.0], [0.0, 17.326, 0.0], [0.0, 0.0, 28.034]], "elements": ["Ta", "Ta", "Ta", "Ta", "Ta", "Ta", "Ta", "Ta", "Ta", "Ta", "Ta", "Ta", "B", "B", "B", "B", "B", "B", "Ta", "Ta", "Ta", "Ta", "Ta", "Ta", "Ta", "Ta", "Ta", "Ta", "Ta", "Ta", "B", "B", "B", "B", "B", "B", "Ta", "Ta", "Ta", "Ta", "Ta", "Ta", "Ta", "Ta", "Ta", "Ta", "Ta", "Ta", "B", "B", "B", "B", "B", "B", "Ta", "Ta", "Ta", "Ta", "Ta", "Ta", "Ta", "Ta", "Ta", "Ta", "Ta", "Ta", "B", "B", "B", "B", "B", "B", "Ag", "Ag", "Ag", "Ag", "Ag", "Ag", "Ag", "Ag", "Ag", "Ag", "Ag", "Ag", "Ag", "Ag", "Ag", "Ag", "Ag", "Ag", "Ag", "Ag", "Ag", "Ag", "Ag", "Ag", "Ag", "Ag", "Ag", "Ag", "Ag", "Ag", "Ag", "Ag", "Ag", "Ag", "Ag", "Ag", "Ag", "Ag", "Ag", "Ag", "Ag", "Ag", "Ag", "Ag", "Ag", "Ag", "Ag", "Ag", "Ag", "Ag", "Ag", "Ag", "Ag", "Ag", "Ag", "Ag"], "positions_angstrom": [[4.829, 1.934, 5.5], [4.829, 7.709, 5.5], [4.829, 13.484, 5.5], [0.947, 3.842, 5.5], [0.947, 9.617, 5.5], [0.947, 15.392, 5.5], [1.934, 0.948, 5.5], [1.934, 6.723, 5.5], [1.934, 12.498, 5.5], [3.841, 4.83, 5.501], [3.841, 10.606, 5.501], [3.841, 16.381, 5.501], [2.888, 2.888, 6.632], [2.888, 8.663, 6.632], [2.888, 14.438, 6.632], [0.0, 0.001, 6.638], [0.0, 5.776, 6.638], [0.0, 11.551, 6.638], [1.92, 4.808, 7.89], [1.92, 10.583, 7.89], [1.92, 16.358, 7.89], [4.807, 3.856, 7.889], [4.807, 9.631, 7.889], [4.807, 15.406, 7.889], [3.855, 0.968, 7.889], [3.855, 6.743, 7.889], [3.855, 12.519, 7.889], [0.968, 1.92, 7.89], [0.968, 7.696, 7.89], [0.968, 13.471, 7.89], [0.0, 0.0, 9.082], [0.0, 5.775, 9.082], [0.0, 11.55, 9.082], [2.888, 2.888, 9.082], [2.888, 8.663, 9.082], [2.888, 14.438, 9.082], [4.803, 1.911, 10.346], [4.794, 7.7, 10.352], [4.798, 13.47, 10.34], [0.98, 3.852, 10.345], [0.972, 9.639, 10.352], [0.974, 15.414, 10.341], [1.92, 0.974, 10.346], [1.922, 6.757, 10.345], [1.912, 12.53, 10.341], [3.856, 4.797, 10.343], [3.852, 10.578, 10.347], [3.861, 16.351, 10.344], [2.893, 2.879, 11.645], [2.883, 8.67, 11.657], [2.885, 14.443, 11.627], [5.783, -0.006, 11.632], [5.778, 5.773, 11.594], [5.762, 11.563, 11.624], [1.929, 4.797, 12.782], [1.874, 10.57, 12.815], [1.943, 16.362, 12.775], [4.798, 3.861, 12.802], [4.794, 9.656, 12.799], [4.81, 15.404, 12.775], [3.881, 0.98, 12.802], [3.879, 6.768, 12.806], [3.814, 12.521, 12.762], [0.973, 1.902, 12.789], [0.987, 7.676, 12.815], [0.962, 13.479, 12.779], [5.801, -0.031, 13.499], [5.793, 5.755, 13.39], [5.726, 11.594, 13.47], [2.869, 2.87, 13.532], [2.904, 8.68, 13.55], [2.891, 14.445, 13.522], [6.801, 20.759, 15.313], [9.691, 20.755, 15.524], [8.542, 23.263, 15.403], [7.437, 25.786, 15.509], [11.442, 23.223, 15.539], [10.358, 25.696, 15.39], [9.155, 28.188, 15.303], [7.908, 30.629, 15.454], [11.998, 28.228, 15.522], [10.765, 30.739, 15.272], [9.355, 33.199, 15.39], [8.096, 18.288, 15.314], [12.249, 33.101, 15.346], [11.019, 18.325, 15.476], [6.687, 19.134, 17.781], [9.546, 19.103, 17.815], [8.277, 21.602, 17.795], [7.101, 24.094, 17.817], [11.189, 21.584, 17.816], [9.972, 24.084, 17.798], [8.823, 26.59, 17.803], [7.594, 29.049, 17.819], [11.677, 26.576, 17.816], [10.446, 29.067, 17.758], [9.23, 31.536, 17.789], [7.917, 33.985, 17.753], [12.103, 31.507, 17.753], [10.819, 33.966, 17.786], [6.46, 17.495, 20.182], [9.348, 17.495, 20.182], [8.11, 19.97, 20.182], [6.873, 22.445, 20.182], [10.998, 19.97, 20.182], [9.76, 22.445, 20.182], [8.523, 24.92, 20.182], [7.285, 27.395, 20.182], [11.41, 24.92, 20.182], [10.173, 27.395, 20.182], [8.935, 29.87, 20.182], [7.698, 32.346, 20.182], [11.823, 29.87, 20.182], [10.585, 32.346, 20.182], [6.735, 20.795, 22.534], [9.623, 20.795, 22.534], [8.385, 23.27, 22.534], [7.148, 25.745, 22.534], [11.273, 23.27, 22.534], [10.035, 25.745, 22.534], [8.798, 28.22, 22.534], [7.56, 30.695, 22.534], [11.685, 28.22, 22.534], [10.448, 30.695, 22.534], [9.21, 33.17, 22.534], [7.973, 18.32, 22.534], [12.098, 33.17, 22.534], [10.86, 18.32, 22.534]]}, "structure_relaxed_by_DFT": {"cell_angstrom": [[5.775, 0.0, 0.0], [0.0, 17.326, 0.0], [0.0, 0.0, 28.034]], "elements": ["Ta", "Ta", "Ta", "Ta", "Ta", "Ta", "Ta", "Ta", "Ta", "Ta", "Ta", "Ta", "B", "B", "B", "B", "B", "B", "Ta", "Ta", "Ta", "Ta", "Ta", "Ta", "Ta", "Ta", "Ta", "Ta", "Ta", "Ta", "B", "B", "B", "B", "B", "B", "Ta", "Ta", "Ta", "Ta", "Ta", "Ta", "Ta", "Ta", "Ta", "Ta", "Ta", "Ta", "B", "B", "B", "B", "B", "B", "Ta", "Ta", "Ta", "Ta", "Ta", "Ta", "Ta", "Ta", "Ta", "Ta", "Ta", "Ta", "B", "B", "B", "B", "B", "B", "Ag", "Ag", "Ag", "Ag", "Ag", "Ag", "Ag", "Ag", "Ag", "Ag", "Ag", "Ag", "Ag", "Ag", "Ag", "Ag", "Ag", "Ag", "Ag", "Ag", "Ag", "Ag", "Ag", "Ag", "Ag", "Ag", "Ag", "Ag", "Ag", "Ag", "Ag", "Ag", "Ag", "Ag", "Ag", "Ag", "Ag", "Ag", "Ag", "Ag", "Ag", "Ag", "Ag", "Ag", "Ag", "Ag", "Ag", "Ag", "Ag", "Ag", "Ag", "Ag", "Ag", "Ag", "Ag", "Ag"], "positions_angstrom": [[4.829, 1.934, 5.5], [4.829, 7.709, 5.5], [4.829, 13.484, 5.5], [0.947, 3.842, 5.5], [0.947, 9.617, 5.5], [0.947, 15.392, 5.5], [1.934, 0.948, 5.5], [1.934, 6.723, 5.5], [1.934, 12.498, 5.5], [3.841, 4.83, 5.501], [3.841, 10.606, 5.501], [3.841, 16.381, 5.501], [2.888, 2.888, 6.632], [2.888, 8.663, 6.632], [2.888, 14.438, 6.632], [0.0, 0.001, 6.638], [0.0, 5.776, 6.638], [0.0, 11.551, 6.638], [1.92, 4.808, 7.89], [1.92, 10.583, 7.89], [1.92, 16.358, 7.89], [4.807, 3.856, 7.889], [4.807, 9.631, 7.889], [4.807, 15.406, 7.889], [3.855, 0.968, 7.889], [3.855, 6.743, 7.889], [3.855, 12.519, 7.889], [0.968, 1.92, 7.89], [0.968, 7.696, 7.89], [0.968, 13.471, 7.89], [0.0, 0.0, 9.082], [0.0, 5.775, 9.082], [0.0, 11.55, 9.082], [2.888, 2.888, 9.082], [2.888, 8.663, 9.082], [2.888, 14.438, 9.082], [4.806, 1.916, 10.312], [4.804, 7.71, 10.315], [4.808, 13.475, 10.306], [0.971, 3.841, 10.31], [0.971, 9.63, 10.319], [0.968, 15.405, 10.305], [1.926, 0.964, 10.309], [1.932, 6.75, 10.313], [1.921, 12.522, 10.306], [3.846, 4.8, 10.31], [3.847, 10.584, 10.315], [3.855, 16.356, 10.305], [2.888, 2.875, 11.58], [2.889, 8.669, 11.599], [2.889, 14.444, 11.557], [5.782, -0.011, 11.557], [5.779, 5.77, 11.509], [5.766, 11.566, 11.55], [1.934, 4.805, 12.724], [1.888, 10.579, 12.768], [1.959, 16.375, 12.711], [4.812, 3.849, 12.748], [4.814, 9.652, 12.746], [4.828, 15.388, 12.717], [3.87, 0.961, 12.75], [3.874, 6.746, 12.747], [3.804, 12.509, 12.707], [0.954, 1.909, 12.725], [0.975, 7.679, 12.766], [0.955, 13.494, 12.723], [5.805, -0.033, 13.42], [5.791, 5.755, 13.306], [5.73, 11.605, 13.388], [2.856, 2.861, 13.461], [2.913, 8.678, 13.476], [2.898, 14.449, 13.442], [6.793, 20.77, 15.237], [9.674, 20.764, 15.439], [8.507, 23.266, 15.312], [7.438, 25.793, 15.429], [11.42, 23.21, 15.457], [10.352, 25.665, 15.295], [9.177, 28.176, 15.252], [7.914, 30.614, 15.358], [12.005, 28.216, 15.429], [10.771, 30.723, 15.219], [9.351, 33.201, 15.292], [8.077, 18.287, 15.239], [12.24, 33.093, 15.253], [11.005, 18.34, 15.376], [6.675, 19.137, 17.667], [9.53, 19.102, 17.702], [8.267, 21.609, 17.69], [7.088, 24.102, 17.708], [11.18, 21.582, 17.708], [9.954, 24.085, 17.694], [8.813, 26.596, 17.695], [7.586, 29.052, 17.704], [11.654, 26.574, 17.698], [10.442, 29.072, 17.659], [9.224, 31.539, 17.672], [7.908, 33.986, 17.636], [12.098, 31.513, 17.64], [10.81, 33.97, 17.668], [6.464, 17.496, 20.032], [9.352, 17.496, 20.032], [8.114, 19.972, 20.032], [6.877, 22.447, 20.032], [11.002, 19.972, 20.032], [9.764, 22.447, 20.032], [8.527, 24.922, 20.032], [7.289, 27.397, 20.032], [11.414, 24.922, 20.032], [10.177, 27.397, 20.032], [8.939, 29.872, 20.032], [7.702, 32.347, 20.032], [11.827, 29.872, 20.032], [10.59, 32.347, 20.032], [6.739, 20.796, 22.384], [9.627, 20.796, 22.384], [8.389, 23.272, 22.384], [7.152, 25.747, 22.384], [11.277, 23.272, 22.384], [10.039, 25.747, 22.384], [8.802, 28.222, 22.384], [7.564, 30.697, 22.384], [11.69, 28.222, 22.384], [10.452, 30.697, 22.384], [9.214, 33.172, 22.384], [7.977, 18.321, 22.384], [12.102, 33.172, 22.384], [10.864, 18.321, 22.384]]}, "work_of_adhesion_is_capped": "The calculated work to part is larger than the metal's own work of cohesion, so the work of adhesion is the latter. The work to part is the interface's, and a margin of under about 0.1 J/m² doesn't settle which would break first.", "run_times": ["search of a film's placings with PET-MAD (128 atoms): 48 s on 16 vCPUs (Intel Xeon).", "r²SCAN+rVV10 relaxation of a slab, 5 runs (56 to 128 atoms): 57 to 347 s each on 16 vCPUs (AMD EPYC, Intel Xeon)."]}